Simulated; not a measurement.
{"formula": "V3TeI4Br3", "space_group": "P1", "property": "one free layer's structure and bands, and the energy to peel it off the crystal", "method": {"name": "r²SCAN+U+rVV10 (U = 1 eV on V), with HSE06 for the gap that is marked so", "program": "dft", "known_error": "Layers with moments or a Hubbard U are all but untested against measurement, and in our tests of r²SCAN+rVV10 on others its exfoliation energies lay within the wide scatter of measurements for three crystals and 35% under the one measurement for a fourth, the gaps of 11 monolayers were on average a fifth narrower than tunnelling spectra give on a substrate (which itself narrows them), and the ionisation energies of three dichalcogenides were within 0.15 eV of the usual values on a substrate, so that with the narrow gaps their affinities came out 0.4 to 0.6 eV too large, while wide-gap BN's ionisation energy was 1.5 eV too small. Those tests were all without HSE06."}, "notes": ["Here k is in the reciprocal vectors of the layer's cell.", "The layer's gap and levels depend on the Hubbard U, and on the program: in our tests on three such layers, two programs' gaps differed by 0.03 to 0.5 eV.", "The layer's other figures leave out spin–orbit coupling.", "The free layer keeps the order of spins that it has within the crystal, and no other was tried.", "The shortest contact between the crystal's layers is Te–Br.", "The layer was relaxed with about 14 Å of vacuum between its images, keeping its symmetry, and wasn't tested for distortions or unstable vibrations. Its cell is converged to about 0.3% by its stress, with any steps made between relaxations in fixed cells.", "The space group and the ground state are the bulk crystal's, as are the sizes of the errors in the later notes, though their warnings about the method hold for the layer too.", "The remaining notes are on the crystal's structure and ground state.", "In our tests on five chlorides and bromides, the gap in r²SCAN with a U was up to 1.5 eV too narrow.", "With spin–orbit coupling a gap in r²SCAN+U+rVV10 is usually too narrow, so it needn't be nearer the real one than the gap without.", "r²SCAN+U+rVV10 can choose the wrong magnetic order, or give one to a crystal that really has none.", "With a U, an order of the d orbitals can distort a crystal far more than it really does."], "caution": "Some of these results are doubtful; see the notes after them.", "structure": {"free_layer": {"layer_group_in_its_standard_setting": "p1", "cell": {"a": 7.685, "b": 7.817, "gamma": 119.3}, "columns": ["element", "x", "y", "height_Å", "moment_within_its_sphere_μB"], "atoms": [["V", 0.1452, 0.84, -0.047, 2.06], ["V", 0.6862, 0.8376, -0.044, 1.91], ["V", 0.162, 0.3232, -0.007, 1.95], ["Te", 0.009, 0.0066, 1.698, -0.16], ["I", 0.3351, 0.671, -1.698, -0.03], ["I", 0.5051, 0.503, 1.481, -0.09], ["I", 0.4972, 0.9874, 1.496, -0.1], ["I", 0.0014, 0.4993, 1.519, -0.08], ["Br", 0.8407, 0.6858, -1.548, -0.05], ["Br", 0.3089, 0.1597, -1.46, -0.03], ["Br", 0.8427, 0.1529, -1.415, -0.05]], "relaxed_in": "r²SCAN+U+rVV10 (U = 1 eV on V)"}, "bulk_crystal": {"cell": {"a": 6.509, "b": 7.669, "c": 7.81, "alpha": 60.71, "beta": 89.13, "gamma": 89.26}, "sites": [["V", "1a", 0, 0, 0], ["V", "1a", 0.0009, 0.5439, 0.002], ["V", "1a", 0.9942, 0.5251, 0.4858], ["Te", "1a", 0.7326, 0.6801, 0.1721], ["I", "1a", 0.2481, 0.3513, 0.831], ["I", "1a", 0.7605, 0.6908, 0.6619], ["I", "1a", 0.7652, 0.183, 0.6665], ["I", "1a", 0.7646, 0.1903, 0.1548], ["Br", "1a", 0.2129, 0.8434, 0.3134], ["Br", "1a", 0.2186, 0.3747, 0.3213], ["Br", "1a", 0.2322, 0.8477, 0.8431]], "relaxed_in": "r²SCAN+U+rVV10 (U = 1 eV on V)", "starting_structure": "a calculated one, made by putting other elements into a structure from the Materials Project or the Crystallography Open Database and relaxing it with the learned potential PET-OMat"}}, "values": {"exfoliation_energy_meV_per_Å2": 13.8, "exfoliation_energy_meV_per_atom": 66, "layer_band_gap_eV": 0.66, "layer_gap_is_direct": false, "layer_least_direct_gap_within_one_spin_eV": 0.77, "layer_valence_top_at": "a point near k = (0.06, 0.08)", "layer_conduction_bottom_at": "k = (0.5, 0)", "layer_band_gap_hse06_eV": 1.5, "layer_band_gap_with_spin_orbit_eV": 0.46, "layer_ionisation_energy_eV": 6.03, "layer_electron_affinity_eV": 5.37, "layer_magnetic_order": "ferromagnetic", "layer_net_moment_μB_per_formula_unit": 6.0, "layer_thickness_between_outermost_nuclei_Å": 3.4, "layer_strain_when_freed_percent": {"least": 0.1, "greatest": 0.2}, "layer_spacing_in_the_crystal_Å": 6.51, "shortest_contact_between_layers_Å": 3.92}, "ground_state": {"method": "r²SCAN+U+rVV10", "program": "dft", "energy_above_hull_meV_per_atom": 141, "magnetic_order": "ferromagnetic"}, "notes_on_the_results": {"notes": ["Where the edges lie is less sure than the gap, since other valleys may come close.", "In HSE06, by the DFT code, at the same positions and without spin–orbit coupling, the layer's gap is 1.50 eV. The crystal's gap in HSE06 is 1.51 eV.", "In the DFT code's r²SCAN+U+rVV10, the layer's gap is 0.46 eV with spin–orbit coupling and 0.66 eV without. The run with the coupling was started with the spins along the layer's normal.", "Its electrons with a Hubbard U keep the orbitals that they fill in the crystal.", "The remaining notes are on the crystal's structure and ground state.", "The crystal's relaxation began in space group P3m1 with 11 atoms in the primitive cell, and didn't keep that symmetry."]}, "run_times": {"this_property": ["r²SCAN+U+rVV10 single point, 9 runs (11 atoms, spin-polarised): from 23 s to 85 s (both of those: 96 k-points) on 16 vCPUs, summing to 7.7 min.", "r²SCAN+U+rVV10 relaxation in a fixed cell, 5 runs (11 atoms, 16 k-points, spin-polarised, cell with vacuum): from 39 s to 1.8 min (both of those: 5 steps) on 16 vCPUs (Intel Xeon), summing to 4.7 min.", "r²SCAN+U+rVV10 single point with band energies, 7 runs (11 atoms, spin-polarised): from 65 s (24 k-points, bands at 20 k-points) to 3.0 min (16 k-points, bands at 67 k-points, cell with vacuum) on 16 vCPUs (Intel Xeon), summing to 15 min.", "HSE06 single point with band energies (11 atoms, 9 k-points, bands at 4 k-points, spin-polarised, cell with vacuum): 2.1 min on 32 vCPUs (Intel Xeon).", "HSE06 single point with band energies (11 atoms, 24 k-points, bands at 7 k-points, spin-polarised): 2.7 min on 16 vCPUs (Intel Xeon).", "r²SCAN+U+rVV10+SOC single point with band energies, 2 runs (11 atoms, 24 k-points): 2.3 min (bands at 20 k-points) and 3.6 min (with a search for the band edges over many further k-points) on 16 vCPUs (Intel Xeon).", "Together these used 11 vCPU-hours."]}}